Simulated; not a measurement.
{"formula": "Ag2SnSe2S", "space_group": "Cmc2_1", "property": "phonon spectrum", "method": {"name": "harmonic phonons by finite displacements in r²SCAN+rVV10", "program": "The DFT code for the forces and phonopy 4.13 for the interpolation, with our own scripts for the force constants and sums", "known_error": "In our tests of r²SCAN on insulators without moments, the highest optical frequency at Γ, without any longitudinal shift, was typically 1.3% from the measured one (91 crystals) and the entropy at 298 K 1.2% (62), with nine in ten within about 6 and 4%, but one soft polar mode was 30% too low."}, "notes": ["The force constants are from frozen waves at 6 distinct wavevectors, on a superlattice that is at least 13 Å across. The softest waves were calculated again with more k-points.", "The band gap in r²SCAN+rVV10 is too small for Born charges, so the LO–TO splitting is left out near Γ, and the top of each band of modes may be too low. So may the highest frequency, and any gap between the bands may be too wide or not be real.", "The sums over the modes are given whether or not the crystal survives to each temperature, and leave out anharmonicity and thermal expansion.", "An instability between the calculated wavevectors could be missed, as could a weak one to a uniform strain.", "The Debye temperature is that of a Debye spectrum with the same mean frequency, and can lie far from the usual one, which rests on the sound waves.", "The dispersion's lines are in the reciprocal axes of the conventional cell, and run from Γ up to the wave that doubles the primitive cell. A point with * is interpolated, which is least sure for the lowest branches, and can make a real mode imaginary. Without the LO–TO splitting, its longitudinal modes may be too low at ζ = 0, and any interpolated point is less sure.", "Wavevectors q are in the reciprocal axes of the conventional cell.", "The values leave out spin–orbit coupling.", "The remaining notes are on the crystal's structure and ground state.", "r²SCAN+rVV10 puts Cu's and Ag's filled d levels too high, so such a compound's gap is typically 0.6 to 1.1 eV too narrow, and can close."], "caution": "Some of these results are doubtful; see the notes after them.", "structure": {"cell": {"a": 12.493, "b": 7.324, "c": 6.826}, "sites": [["Ag", "8b", 0.1465, 0.1598, 0], ["Sn", "4a", 0, 0.3315, 0.4779], ["Se", "8b", 0.1699, 0.178, 0.3801], ["S", "4a", 0, 0.3517, 0.8466]], "relaxed_in": "r²SCAN+rVV10", "starting_structure": "a calculated one from the Alexandria database"}, "values": {"has_imaginary_modes": null, "highest_frequency_cm-1": 314, "optical_frequencies_at_gamma_cm-1": [22, 25, 31, 36, 36, 40, 52, 53, 58, 71, 83, 92, 97, 116, 132, 143, 146, 146, 146, 152, 156, 162, 165, 197, 199, 219, 223, 257, 258, 266, 281, 299, 304], "frequencies_at_zone_boundary_cm-1": {"q = (1/2, 1/2, 0)": [5, 19, 24, 25, 30, 31, 36, 38, 46, 50, 63, 71, 78, 78, 89, 92, 107, 128, 145, 145, 149, 153, 155, 158, 163, 163, 198, 198, 221, 222, 258, 263, 266, 281, 301, 314], "q = (0, 0, 1/2)": [16, 16, 23, 23, 25, 25, 35, 35, 52, 52, 52, 52, 86, 86, 90, 90, 122, 122, 148, 148, 151, 151, 155, 155, 160, 160, 198, 198, 224, 224, 258, 258, 276, 276, 307, 307], "q = (1/2, 1/2, 1/2)": [17, 17, 23, 23, 30, 30, 43, 43, 45, 45, 56, 56, 92, 92, 94, 94, 114, 114, 148, 148, 154, 154, 156, 156, 160, 160, 198, 198, 223, 223, 260, 260, 276, 276, 305, 305], "q = (1, 0, 0)": [23, 24, 24, 29, 30, 33, 35, 40, 47, 54, 60, 65, 72, 76, 89, 99, 119, 130, 140, 141, 152, 152, 153, 157, 160, 160, 200, 200, 218, 219, 258, 268, 271, 280, 300, 306], "q = (1, 0, 1/2)": [24, 24, 24, 24, 35, 35, 38, 38, 48, 48, 55, 55, 89, 89, 92, 92, 122, 122, 144, 144, 154, 154, 155, 155, 160, 160, 199, 199, 220, 220, 264, 264, 276, 276, 304, 304]}, "dispersion_cm-1": {"(ζ, 0, 0)": {"ζ = 0": [0, 0, 0, 22, 25, 31, 36, 36, 40, 52, 53, 58, 71, 83, 92, 97, 116, 132, 143, 146, 146, 146, 152, 156, 162, 165, 197, 199, 219, 223, 257, 258, 266, 281, 299, 304], "ζ = 1/2*": [15, 20, 26, 28, 30, 32, 35, 38, 46, 50, 52, 58, 71, 82, 91, 99, 118, 131, 141, 141, 148, 151, 154, 155, 161, 163, 196, 197, 221, 223, 257, 264, 267, 281, 300, 305], "ζ = 1": [23, 24, 24, 29, 30, 33, 35, 40, 47, 54, 60, 65, 72, 76, 89, 99, 119, 130, 140, 141, 152, 152, 153, 157, 160, 160, 200, 200, 218, 219, 258, 268, 271, 280, 300, 306]}, "(0, ζ, 0)": {"ζ = 0": [0, 0, 0, 22, 25, 31, 36, 36, 40, 52, 53, 58, 71, 83, 92, 97, 116, 132, 143, 146, 146, 146, 152, 156, 162, 165, 197, 199, 219, 223, 257, 258, 266, 281, 299, 304], "ζ = 1/2*": [16, 20, 24, 27, 28, 31, 35, 38, 47, 51, 62, 71, 73, 84, 88, 91, 107, 129, 144, 147, 149, 152, 154, 159, 161, 164, 198, 200, 219, 222, 258, 265, 266, 281, 301, 314], "ζ = 1": [23, 24, 24, 29, 30, 33, 35, 40, 47, 54, 60, 65, 72, 76, 89, 99, 119, 130, 140, 141, 152, 152, 153, 157, 160, 160, 200, 200, 218, 219, 258, 268, 271, 280, 300, 306]}, "(0, 0, ζ)": {"ζ = 0": [0, 0, 0, 22, 25, 31, 36, 36, 40, 52, 53, 58, 71, 83, 92, 97, 116, 132, 143, 146, 146, 146, 152, 156, 162, 165, 197, 199, 219, 223, 257, 258, 266, 281, 299, 304], "ζ = 1/4*": [14, 15, 21, 25, 25, 31, 35, 36, 46, 51, 53, 53, 69, 86, 92, 97, 118, 128, 144, 148, 148, 151, 152, 156, 160, 164, 197, 198, 221, 223, 258, 258, 270, 280, 302, 306], "ζ = 1/2": [16, 16, 23, 23, 25, 25, 35, 35, 52, 52, 52, 52, 86, 86, 90, 90, 122, 122, 148, 148, 151, 151, 155, 155, 160, 160, 198, 198, 224, 224, 258, 258, 276, 276, 307, 307]}}, "density_of_states": {"bin_width_cm-1": 20, "percent_of_modes": [4, 17, 11, 3, 9, 3, 3, 18, 4, 6, 1, 5, 3, 7, 1, 5]}, "mean_frequency_cm-1": 133, "mean_frequency_by_element_cm-1": {"Ag": 70, "Sn": 136, "Se": 142, "S": 234}, "debye_temperature_of_the_mean_frequency_K": 254, "widest_gap_cm-1": 31, "branch_groups": [{"branches": 16, "range_cm-1": [0, 100], "kinetic_energy_percent": {"Ag": 58, "Se": 20, "Sn": 18}}, {"branches": 2, "range_cm-1": [106, 132], "kinetic_energy_percent": {"Sn": 53, "Ag": 24, "Se": 16}}, {"branches": 8, "range_cm-1": [140, 165], "kinetic_energy_percent": {"Se": 74, "Ag": 24}}, {"branches": 2, "range_cm-1": [196, 200], "kinetic_energy_percent": {"S": 81, "Ag": 12}}, {"branches": 2, "range_cm-1": [218, 225], "kinetic_energy_percent": {"Se": 70, "Sn": 17, "S": 12}}, {"branches": 4, "range_cm-1": [256, 281], "kinetic_energy_percent": {"S": 40, "Sn": 32, "Se": 27}}, {"branches": 2, "range_cm-1": [299, 314], "kinetic_energy_percent": {"S": 87, "Sn": 13}}], "zero_point_energy_meV_per_atom": 24.7, "vibrational_free_energy_meV_per_atom": {"50 K": 22, "100 K": 14, "200 K": -15, "298 K": -56, "600 K": -224, "1000 K": -506}, "vibrational_entropy_J_per_K_mol_atoms": {"50 K": 10.5, "100 K": 20.7, "200 K": 35.0, "298 K": 44.3, "600 K": 61.3, "1000 K": 73.9}, "isochoric_heat_capacity_J_per_K_mol_atoms": {"50 K": 11.4, "100 K": 18.0, "200 K": 22.6, "298 K": 23.8, "600 K": 24.6, "1000 K": 24.8}, "isochoric_specific_heat_at_298_K_J_per_g_K": 0.272, "mean_on_site_force_constant_N_per_m": {"Ag": 48, "Sn": 187, "Se": 117, "S": 115}, "rms_displacement_along_one_axis_at_298_K_Å": null, "rms_displacement_along_one_axis_at_0_K_Å": null, "rms_displacement_by_axis_at_298_K_Å": null}, "ground_state": {"method": "r²SCAN+rVV10", "program": "dft", "energy_above_hull_meV_per_atom": 39, "magnetic_order": "none"}, "notes_on_the_results": {"notes": ["With so small a gap the electrons are smeared by 0.15 eV, as a metal's are, which can put some of them across it.", "The mode of 5 cm⁻¹ at q = (1/2, 1/2, 0) is within the calculation's noise of zero, and so might be imaginary.", "The zone's boundary is listed only where a wave doubles the cell. The softest mode there has 68% of its kinetic energy on Ag and 22% on Se. Ag moves furthest.", "A mode at Γ or on the zone's boundary is too soft, beside the calculation's noise, to be sure of its frequency or that it's real, so the displacements are unsettled and may be far off, and the sums at 50 to 200 K are less sure than the rest."]}, "run_times": {"this_property": ["r²SCAN+rVV10 single point, 116 runs: from 25 s (12 atoms, 256 k-points) to 5.6 min (24 atoms, 360 k-points) on 16 vCPUs (AMD EPYC), summing to 3.8 h.", "phonopy, phonon spectrum and thermal properties from given force constants (12 atoms): 2 s on 4 vCPUs (AMD EPYC).", "phonopy, phonon density of states from given force constants (12 atoms): 2 s on 4 vCPUs (AMD EPYC).", "phonopy, phonon dispersion from given force constants (12 atoms): 2 s on 4 vCPUs (AMD EPYC).", "Together these used 61 vCPU-hours."]}}